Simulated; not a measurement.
{"property": "how strain changes a hop's barrier", "host": "zinc-blende ZnTe", "formula": "ZnTe", "defect": "Cd on a site of Zn paired with a vacancy of Zn", "symbol": "Cd_Zn–v_Zn", "method": "Plane-wave PAW DFT, in a supercell of 256 sites with one k-point away from Γ, Gaussian smearing of 0.01 eV and no symmetry, at 0 K and without vibrations, dispersion or spin–orbit coupling. The starts are the lowest form and the highest saddle of the lowest path for long-range travel that a search with elastic bands had found in r²SCAN, without strain and with an older build. That path keeps the vacancy within 6.0 Å of the guest. r²SCAN relaxed the atoms to 0.005 eV/Å without strain, and to 0.01 at each strain of the series. The saddle, to twice those forces, came from a minimum-mode search that tested its curvature and order once but not its ends, and was mostly followed by relaxations across that mode and our own Newton steps along it. HSE06, PBEsol and DD-r²SCAN each moved the atoms again, without strain. Each method has its own lattice and elastic constants, and its cutoff's middle is 450 eV in r²SCAN, 390 eV in HSE06, 390 eV in PBEsol and 450 eV in DD-r²SCAN. DD-r²SCAN is a dielectric-dependent global hybrid on r²SCAN, whose 12.7% of exact exchange is the inverse of r²SCAN's optical permittivity. Each relaxed cell was searched for lower electronic states. A strained one starts from the unstrained structure and magnetic order, so another form may come lower under strain. Dipoles come from the stress less the perfect supercell's, averaged over the defect's own symmetry. Charged formation energies have Kumagai and Oba's correction, with r²SCAN's static permittivity and its slope in the strain. Their dipoles take the band edge's own slope, in place of the program's estimated offset. A barrier is a plain difference of energies.", "known_error": "This kind missed its check against measurements. The main methods missed five measured migration volumes, all small, by 93% of their mean size on average. Only one was in a host with a gap, germanium, where r²SCAN has the right sign but over twice the size. No saddle's anisotropy was checked. A migration volume can depend on the supercell's size, mostly in oxides and Ge. In r²SCAN a larger supercell changed 13 of 77 migration volumes by over 10% and 0.5 Å³, with a median of 19% among those. Ten of them were among the 32 in oxides, and two among the five in Ge.", "definitions": "Strain and stress are positive in tension. The conventional cell's a lies along x and its b in the plane of x and y, and tensors are listed as xx, yy, zz, yz, xz and xy. The elastic dipole is minus the formation energy's slope in the strain, with the atoms' chemical potentials fixed. The relaxation volume is that energy's slope in the pressure, where 1 Å³ is 6.24 meV/GPa. It's the crystal's change of volume at a fixed number of sites. An atom's listed neighbours are only its nearest, and may leave out bonds that are over about a tenth longer. So these volumes and the series leave out the new site that a vacancy's atom may take elsewhere, which its formation volume and enthalpy would include. A charged defect's values depend on where its electrons go, and have the Fermi level tied to the valence band's top unless they name the conduction band. Where a strain splits either edge, dipoles and slopes take its mean. The barrier is the saddle's energy over the lowest form's, which needn't lie beside it, and leaves out the defect's formation. The migration dipole is the saddle's less the mean over the lowest form's orientations, and a positive migration volume means that pressure raises the barrier. Under biaxial strain the crystal is a film on the named plane with a free face, and under uniaxial stress a bar along the named direction with free sides, both by linear elasticity. Slopes are for the printed orientation under each equivalent plane or direction. The series takes at each sign the one that lowers the energy most, as if the defect could turn, and does so for the form and the saddle separately, so it gives the easiest copy of this hop, which needn't be enough for long-range travel. The barrier's slopes hold only while a strain splits the lowest form's orientations by less than kT.", "notes": ["Another saddle on the path lay within 0.15 eV of this one, and could become the highest under strain.", "This charge needn't be the stable one at a given Fermi level.", "PBEsol has no value for the saddle, since an atom moved 0.40 Å from r²SCAN's structure.", "The test that the saddle is of first order didn't settle.", "At a biaxial strain of -2% in r²SCAN, the saddle may have changed its form, as an atom moved 0.37 Å.", "At a biaxial strain of +2% in r²SCAN, the saddle may have changed its form, as an atom moved 0.34 Å."], "host_crystal": {"space_group": "F-43m", "a_b_c_Å": {"r²SCAN": [6.114, 6.114, 6.114], "HSE06": [6.146, 6.146, 6.146], "PBEsol": [6.066, 6.066, 6.066], "DD-r²SCAN": [6.111, 6.111, 6.111]}, "volume_per_atom_Å3": {"r²SCAN": 28.57, "HSE06": 29.02, "PBEsol": 27.9, "DD-r²SCAN": 28.53}, "bulk_modulus_GPa": {"r²SCAN": 50, "HSE06": 48, "PBEsol": 50, "DD-r²SCAN": 51}, "elastic_constants_in_r²SCAN_GPa": {"C11": 72, "C12": 39, "C44": 34}, "band_gap_eV": {"r²SCAN": 1.8, "HSE06": 2.16, "PBEsol": 1.24, "DD-r²SCAN": 2.5}, "gap_under_pressure_meV_per_GPa": {"r²SCAN": 101.0, "HSE06": 109.3, "PBEsol": 94.1, "DD-r²SCAN": 105.4}}, "lowest_form": {"charge": -2, "net_spin_μB": 0, "structure_in_r²SCAN": {"point_group_within_0.04_Å": "m", "in_words": "One Cd has 4 Te at 2.74 to 2.83 Å, and lies 0.16 Å from a site of Zn, which in the perfect crystal has 4 neighbours at a mean 2.65 Å. A site of Zn, which in the perfect crystal has 4 neighbours at a mean 2.65 Å, is empty, with 4 Te at 2.40 to 2.50 Å from its middle. The host's other largest moves are Te by 0.31 Å.", "nearest_atoms_Å": ["Cd -1.48 -1.48 -0.05", "Te 0.17 0.17 -1.48", "Te 2.91 0.04 1.49", "Te 0.04 2.91 1.49", "Te 2.93 2.93 -1.39", "Te -3.17 -3.17 -1.55", "Te 0.04 -3.15 1.66", "Te -3.15 0.04 1.66"]}, "Bader_charges_and_volumes_in_r²SCAN": "Cd +0.57 e and 23.8 Å³; the perfect host's Te -0.61 e and 40.1 Å³; the perfect host's Zn +0.61 e and 17.0 Å³", "elastic_dipole_eV": {"r²SCAN": [-1.9, -1.9, -1.6, -0.2, -0.2, -0.1], "HSE06": [-1.9, -1.9, -1.6, -0.2, -0.2, -0.1], "PBEsol": [-3.7, -3.7, -3.4, -0.1, -0.1, 0.0], "DD-r²SCAN": [-1.8, -1.8, -1.5, -0.2, -0.2, -0.1]}, "relaxation_volume_Å3": {"r²SCAN": -5.7, "HSE06": -6.1, "PBEsol": -11.4, "DD-r²SCAN": -5.4}, "relaxation_volume_with_the_Fermi_level_at_the_conduction_band_Å3": {"r²SCAN": -38.1, "HSE06": -41.2, "PBEsol": -41.6, "DD-r²SCAN": -39.2}}, "saddle": {"charge": -2, "net_spin_μB": 0, "structure_in_r²SCAN": {"point_group_within_0.04_Å": "m", "in_words": "One Cd has 4 Te at 2.78 to 2.87 Å, and lies on a site of Zn, which in the perfect crystal has 4 neighbours at a mean 2.65 Å. One Zn lies between the sites, with 1 Te at 2.50 Å and 2 Te at 2.77 Å. A site of Zn, which in the perfect crystal has 4 neighbours at a mean 2.65 Å, is empty, with 2 Te at 2.40 to 2.46 Å, 1 Te at 2.63 Å and 1 Te at 2.81 Å from its middle. A second has the same distances.", "nearest_atoms_Å": ["Cd -2.11 -1.27 -1.27", "Zn 0.26 0.64 0.64", "Te -0.43 0.47 -2.64", "Te -0.43 -2.64 0.47", "Te 2.36 3.27 -2.61", "Te 2.36 -2.61 3.27", "Te 2.72 0.31 0.31", "Te -0.63 0.38 3.25", "Te -0.63 3.25 0.38", "Te -3.79 -2.84 -2.84", "Te -3.75 0.40 0.40"]}, "Bader_charges_and_volumes_in_r²SCAN": "Cd +0.55 e and 23.4 Å³; Zn +0.67 e and 16.8 Å³", "elastic_dipole_eV": {"r²SCAN": [0.6, -3.3, -3.3, 1.6, 0.0, 0.0], "HSE06": [0.5, -3.3, -3.3, 1.6, -0.1, -0.1], "DD-r²SCAN": [0.7, -3.2, -3.2, 1.7, 0.0, 0.0]}, "relaxation_volume_Å3": {"r²SCAN": -6.4, "HSE06": -6.8, "DD-r²SCAN": -5.9}, "relaxation_volume_with_the_Fermi_level_at_the_conduction_band_Å3": {"r²SCAN": -38.7, "HSE06": -41.8, "DD-r²SCAN": -39.7}}, "hop": {"largest_moves_between_its_ends": "Zn by (0.0, 3.0, -3.0) Å", "barrier_eV": {"r²SCAN": 1.4, "HSE06": 1.4, "DD-r²SCAN": 1.42}, "migration_dipole_eV": {"r²SCAN": [2.3, -1.5, -1.5, 1.6, 0.0, 0.0], "HSE06": [2.4, -1.5, -1.5, 1.6, -0.1, -0.1], "DD-r²SCAN": [2.4, -1.4, -1.4, 1.7, 0.0, 0.0]}, "migration_volume_Å3": {"r²SCAN": -0.7, "HSE06": -0.7, "DD-r²SCAN": -0.5}, "slopes_of_the_barrier": {"meV_per_%_of_biaxial_strain": {"(0 0 1), (0 1 0)": {"r²SCAN": -25, "HSE06": -25, "DD-r²SCAN": -26}, "(1 0 0)": {"r²SCAN": 55, "HSE06": 55, "DD-r²SCAN": 55}}, "meV_per_%_of_strain_under_uniaxial_stress": {"[1 1 0], [1 -1 0], [1 0 -1], [1 0 1]": {"r²SCAN": -12, "HSE06": -12, "DD-r²SCAN": -13}, "[0 1 1]": {"r²SCAN": 11, "HSE06": 10, "DD-r²SCAN": 11}, "[0 1 -1]": {"r²SCAN": 44, "HSE06": 43, "DD-r²SCAN": 44}}}, "classical_rates_with_an_assumed_prefactor_of_1e13_per_s": {"at_400_°C": {"log10_of_hops_per_s": {"r²SCAN": 2.6, "HSE06": 2.6, "DD-r²SCAN": 2.4}, "factor_at_1_GPa_of_pressure": {"r²SCAN": 1.1, "HSE06": 1.1, "DD-r²SCAN": 1.1}, "range_of_the_methods_in_decades": 0.2}}}, "agreement_of_the_methods": "Each of the defect's volumes and slopes has 3 to 4 methods. Of the 10 that aren't close to zero, they agree on every sign, and their range is a median 7% of the largest size.", "series_in_r²SCAN": {"hydrostatic_pressure": {"volume_change_%": [-1.5, 0.0, 1.5], "pressure_GPa": [0.77, 0.0, -0.72], "lowest_form": {"mean_distance_from_Cd_to_its_4_nearest_Te_Å": [2.794, 2.806, 2.818], "mean_distance_from_an_empty_site_of_Zn_to_its_neighbours_Å": [2.431, 2.468, 2.507]}, "saddle": {"mean_distance_from_Cd_to_its_4_nearest_Te_Å": [2.793, 2.806, 2.819], "mean_distance_from_an_empty_site_of_Zn_to_its_neighbours_less_any_that_has_left_its_site_Å": [2.536, 2.575, 2.615]}, "barrier_eV": [1.383, 1.395, 1.391]}, "biaxial_strain_on_(0 0 1)_unless_another_is_named": {"strain_%": [-2.0, -1.0, 0.0, 1.0, 2.0], "stress_GPa": [-1.47, -0.71, 0.0, 0.66, 1.27], "volume_change_per_unit_strain": 0.91, "lowest_form": {"plane": ["(0 0 1)", "(0 0 1)", null, "(0 1 0)", "(0 1 0)"], "mean_distance_from_Cd_to_its_4_nearest_Te_Å": [2.793, 2.799, 2.806, 2.814, 2.822], "mean_distance_from_an_empty_site_of_Zn_to_its_neighbours_Å": [2.431, 2.449, 2.468, 2.492, 2.518]}, "saddle": {"plane": ["(1 0 0)", "(1 0 0)", null, "(0 0 1)", "(0 0 1)"], "mean_distance_from_Cd_to_its_4_nearest_Te_Å": [2.79, 2.796, 2.806, 2.812, 2.819], "mean_distance_from_an_empty_site_of_Zn_to_its_neighbours_less_any_that_has_left_its_site_Å": [2.53, 2.547, 2.575, 2.599, 2.622]}, "barrier_eV": [1.253, 1.33, 1.395, 1.361, 1.319]}, "uniaxial_stress_along_[1 1 0]_unless_another_is_named": {"strain_%": [-1.0, 0.0, 1.0], "stress_GPa": [-0.69, 0.0, 0.66], "volume_change_per_unit_strain": 0.45, "lowest_form": {"direction": ["[1 1 0]", null, "[1 0 -1]"], "mean_distance_from_Cd_to_its_4_nearest_Te_Å": [2.802, 2.806, 2.81], "mean_distance_from_an_empty_site_of_Zn_to_its_neighbours_Å": [2.46, 2.468, 2.48]}, "saddle": {"direction": ["[0 1 -1]", null, "[1 -1 0]"], "mean_distance_from_Cd_to_its_4_nearest_Te_Å": [2.8, 2.806, 2.809], "mean_distance_from_an_empty_site_of_Zn_to_its_neighbours_less_any_that_has_left_its_site_Å": [2.556, 2.575, 2.587]}, "barrier_eV": [1.349, 1.395, 1.38]}}, "run_times": ["r²SCAN relaxation and search for lower states of the perfect supercell, in the DFT code (256 atoms): 494 s on 32 vCPUs (AMD EPYC).", "r²SCAN relaxation and search for lower states, in the DFT code (255 atoms): 634 s on 32 vCPUs (Intel Xeon 6975P-C).", "r²SCAN relaxations and searches for lower states under strain of the perfect supercell, in the DFT code, 8 runs (256 atoms): 1,006 to 2,238 s each on 32 vCPUs (AMD EPYC 9755, Intel Xeon 6975P-C).", "r²SCAN relaxations and searches for lower states under strain, in the DFT code (255 atoms): 4,050 s on 32 vCPUs (Intel Xeon 6975P-C).", "r²SCAN saddle search and search for lower states, in the DFT code (255 atoms): 3,321 s on 32 vCPUs (Intel Xeon 6975P-C).", "r²SCAN saddle searches and searches for lower states under strain, in the DFT code (255 atoms): 14,511 s on 32 vCPUs (Intel Xeon 6975P-C).", "HSE06 relaxation and search for lower states of the perfect supercell, in the DFT code (256 atoms): 110 s on one H100.", "HSE06 relaxation and search for lower states, in the DFT code (255 atoms): 121 s on one H100.", "HSE06 saddle search and search for lower states, in the DFT code (255 atoms): 124 s on one H100.", "PBEsol relaxation and search for lower states of the perfect supercell, in the DFT code (256 atoms): 418 s on 32 vCPUs (AMD EPYC 9755).", "PBEsol relaxation and search for lower states, in the DFT code (255 atoms): 567 s on 32 vCPUs (AMD EPYC 9755).", "PBEsol saddle search and search for lower states, in the DFT code (255 atoms): 1,967 s on 32 vCPUs (AMD EPYC 9755).", "DD-r²SCAN relaxation and search for lower states of the perfect supercell, in the DFT code (256 atoms): 155 s on one H100.", "DD-r²SCAN relaxation and search for lower states, in the DFT code (255 atoms): 156 s on one H100.", "DD-r²SCAN saddle search and search for lower states, in the DFT code (255 atoms): 167 s on one H100."]}